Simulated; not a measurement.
{"formula": "MoO(PO4)", "space_group": "Cc", "property": "shifts of the vibrations at Γ with pressure", "method": {"name": "harmonic modes at Γ, from force constants by displacements in r²SCAN+U, in cells with 2% less and more volume, with the shape and atoms relaxed, in the same magnetic order", "program": "The DFT code, with our own scripts for the modes and their slopes", "known_error": "We haven't tested a magnet's slopes against measurement, but in 14 insulators without moments, half of 62 measured slopes, all under 10 cm⁻¹ per GPa, were met within 0.4."}, "notes": ["A Grüneisen parameter is −d ln ν/d ln V, and a slope is that times the frequency over the bulk modulus, both at zero pressure and 0 K.", "In our tests, two codes' Grüneisen parameters differed by up to 0.15 for lines above 170 cm⁻¹, and mostly by up to 0.4 for those from 90 to 150, and none under 90 was compared. For a line near 90 cm⁻¹ that pressure softens fast, they were −5.9 and −4.4.", "Polar modes are taken at their transverse frequencies.", "The cell's angles change too, so the axes' changes needn't add up to the volume's.", "The remaining notes are on the crystal's structure and ground state.", "The gap in r²SCAN+U may be too narrow, but a U on Mo or W can also open a gap in a crystal that is really a metal.", "r²SCAN+U can choose the wrong magnetic order, or give one to a crystal that really has none.", "A U can give moments to a compound with one d electron that really has none, as it does the metal SrVO₃, and VO₂, whose ions really pair."], "caution": "The crystal's structure or ground state is in some doubt; see the notes after the results.", "structure": {"cell": {"a": 7.456, "b": 7.125, "c": 7.38, "beta": 117.78}, "sites": [["Mo", "4a", 0, 0.2311, 0], ["P", "4a", 0.2071, 0.3667, 0.7092], ["O", "4a", 0.0513, 0.4933, 0.5417], ["O", "4a", 0.1019, 0.2342, 0.7935], ["O", "4a", 0.2131, 0.1681, 0.212], ["O", "4a", 0.3104, 0.2391, 0.6181], ["O", "4a", 0.3667, 0.4866, 0.8818]], "relaxed_in": "r²SCAN+U (U = 2.7 eV on Mo)", "starting_structure": "a calculated one from the Materials Project"}, "values": {"highest_mode_slope_cm-1_per_GPa": 3.7, "highest_mode_gruneisen_parameter": 0.17, "least_gruneisen_parameter_of_modes_from_50_cm-1": -0.74, "modes": [{"frequency_cm-1": 110, "symmetry": "A″", "allowed_in": "Raman and infrared", "gruneisen_parameter": 0.8, "slope_cm-1_per_GPa": 1.7, "kinetic_energy_and_motion": "O 86%"}, {"frequency_cm-1": 139, "symmetry": "A′", "allowed_in": "Raman and infrared", "gruneisen_parameter": 0.5, "slope_cm-1_per_GPa": 1.4, "kinetic_energy_and_motion": "Mo 60%, O 35%"}, {"frequency_cm-1": 142, "symmetry": "A″", "allowed_in": "Raman and infrared", "gruneisen_parameter": 2.1, "slope_cm-1_per_GPa": 5.7, "kinetic_energy_and_motion": "O 81%"}, {"frequency_cm-1": 147, "symmetry": "A″", "allowed_in": "Raman and infrared", "gruneisen_parameter": 0.8, "slope_cm-1_per_GPa": 2.2, "kinetic_energy_and_motion": "O 70%, Mo 24%"}, {"frequency_cm-1": 168, "symmetry": "A′", "allowed_in": "Raman and infrared", "gruneisen_parameter": 2.7, "slope_cm-1_per_GPa": 8.7, "kinetic_energy_and_motion": "O 98%"}, {"frequency_cm-1": 192, "symmetry": "A″", "allowed_in": "Raman and infrared", "gruneisen_parameter": 0.9, "slope_cm-1_per_GPa": 3.4, "kinetic_energy_and_motion": "O 62%, Mo 30%"}, {"frequency_cm-1": 197, "symmetry": "A′", "allowed_in": "Raman and infrared", "gruneisen_parameter": -0.74, "slope_cm-1_per_GPa": -2.9, "kinetic_energy_and_motion": "O 87%"}, {"frequency_cm-1": 217, "symmetry": "A″", "allowed_in": "Raman and infrared", "gruneisen_parameter": 0.55, "slope_cm-1_per_GPa": 2.3, "kinetic_energy_and_motion": "O 59%, Mo 30%"}, {"frequency_cm-1": 222, "symmetry": "A′", "allowed_in": "Raman and infrared", "gruneisen_parameter": 0.4, "slope_cm-1_per_GPa": 1.7, "kinetic_energy_and_motion": "O 73%, Mo 17%"}, {"frequency_cm-1": 262, "symmetry": "A″", "allowed_in": "Raman and infrared", "gruneisen_parameter": -0.21, "slope_cm-1_per_GPa": -1.1, "kinetic_energy_and_motion": "Mo 57%, O 43%"}, {"frequency_cm-1": 271, "symmetry": "A′", "allowed_in": "Raman and infrared", "gruneisen_parameter": 0.96, "slope_cm-1_per_GPa": 5.0, "kinetic_energy_and_motion": "O 89%"}, {"frequency_cm-1": 293, "symmetry": "A′", "allowed_in": "Raman and infrared", "gruneisen_parameter": -0.03, "slope_cm-1_per_GPa": -0.2, "kinetic_energy_and_motion": "O 83%, Mo 16%"}, {"frequency_cm-1": 296, "symmetry": "A″", "allowed_in": "Raman and infrared", "gruneisen_parameter": 1.11, "slope_cm-1_per_GPa": 6.4, "kinetic_energy_and_motion": "O 87%"}, {"frequency_cm-1": 298, "symmetry": "A′", "allowed_in": "Raman and infrared", "gruneisen_parameter": 0.46, "slope_cm-1_per_GPa": 2.7, "kinetic_energy_and_motion": "O 64%, P 26%"}, {"frequency_cm-1": 309, "symmetry": "A′", "allowed_in": "Raman and infrared", "gruneisen_parameter": 0.63, "slope_cm-1_per_GPa": 3.8, "kinetic_energy_and_motion": "O 64%, Mo 36%"}, {"frequency_cm-1": 327, "symmetry": "A″", "allowed_in": "Raman and infrared", "gruneisen_parameter": 0.68, "slope_cm-1_per_GPa": 4.3, "kinetic_energy_and_motion": "O 95%"}, {"frequency_cm-1": 356, "symmetry": "A″", "allowed_in": "Raman and infrared", "gruneisen_parameter": 0.52, "slope_cm-1_per_GPa": 3.6, "kinetic_energy_and_motion": "O 87%"}, {"frequency_cm-1": 371, "symmetry": "A′", "allowed_in": "Raman and infrared", "gruneisen_parameter": 0.28, "slope_cm-1_per_GPa": 2.1, "kinetic_energy_and_motion": "O 93%"}, {"frequency_cm-1": 402, "symmetry": "A″", "allowed_in": "Raman and infrared", "gruneisen_parameter": 0.41, "slope_cm-1_per_GPa": 3.2, "kinetic_energy_and_motion": "Mo 46%, O 45%"}, {"frequency_cm-1": 420, "symmetry": "A′", "allowed_in": "Raman and infrared", "gruneisen_parameter": 0.65, "slope_cm-1_per_GPa": 5.4, "kinetic_energy_and_motion": "O 86%"}, {"frequency_cm-1": 441, "symmetry": "A″", "allowed_in": "Raman and infrared", "gruneisen_parameter": 0.47, "slope_cm-1_per_GPa": 4.0, "kinetic_energy_and_motion": "O 92%"}, {"frequency_cm-1": 456, "symmetry": "A′", "allowed_in": "Raman and infrared", "gruneisen_parameter": 0.31, "slope_cm-1_per_GPa": 2.8, "kinetic_energy_and_motion": "O 99%"}, {"frequency_cm-1": 462, "symmetry": "A″", "allowed_in": "Raman and infrared", "gruneisen_parameter": 0.54, "slope_cm-1_per_GPa": 4.8, "kinetic_energy_and_motion": "O 95%"}, {"frequency_cm-1": 525, "symmetry": "A″", "allowed_in": "Raman and infrared", "gruneisen_parameter": 0.05, "slope_cm-1_per_GPa": 0.5, "kinetic_energy_and_motion": "O 54%, P 46%"}, {"frequency_cm-1": 538, "symmetry": "A′", "allowed_in": "Raman and infrared", "gruneisen_parameter": 0.22, "slope_cm-1_per_GPa": 2.3, "kinetic_energy_and_motion": "O 46%, P 39%, Mo 15%"}, {"frequency_cm-1": 605, "symmetry": "A′", "allowed_in": "Raman and infrared", "gruneisen_parameter": 0.18, "slope_cm-1_per_GPa": 2.1, "kinetic_energy_and_motion": "O 65%, P 30%"}, {"frequency_cm-1": 619, "symmetry": "A″", "allowed_in": "Raman and infrared", "gruneisen_parameter": 0.3, "slope_cm-1_per_GPa": 3.6, "kinetic_energy_and_motion": "O 66%, P 30%"}, {"frequency_cm-1": 623, "symmetry": "A′", "allowed_in": "Raman and infrared", "gruneisen_parameter": 0.18, "slope_cm-1_per_GPa": 2.2, "kinetic_energy_and_motion": "O 64%, P 32%"}, {"frequency_cm-1": 644, "symmetry": "A″", "allowed_in": "Raman and infrared", "gruneisen_parameter": 0.28, "slope_cm-1_per_GPa": 3.5, "kinetic_energy_and_motion": "O 65%, P 30%"}, {"frequency_cm-1": 886, "symmetry": "A′", "allowed_in": "Raman and infrared", "gruneisen_parameter": -0.35, "slope_cm-1_per_GPa": -6.1, "kinetic_energy_and_motion": "O 88%"}, {"frequency_cm-1": 968, "symmetry": "A″", "allowed_in": "Raman and infrared", "gruneisen_parameter": 0.05, "slope_cm-1_per_GPa": 1.0, "kinetic_energy_and_motion": "O 79%"}, {"frequency_cm-1": 979, "symmetry": "A′", "allowed_in": "Raman and infrared", "gruneisen_parameter": 0.26, "slope_cm-1_per_GPa": 4.9, "kinetic_energy_and_motion": "O 59%, P 41%; stretches P–O"}, {"frequency_cm-1": 991, "symmetry": "A′", "allowed_in": "Raman and infrared", "gruneisen_parameter": 0.25, "slope_cm-1_per_GPa": 4.8, "kinetic_energy_and_motion": "O 65%, P 35%; stretches P–O"}, {"frequency_cm-1": 996, "symmetry": "A″", "allowed_in": "Raman and infrared", "gruneisen_parameter": 0.17, "slope_cm-1_per_GPa": 3.4, "kinetic_energy_and_motion": "O 61%, P 39%; stretches P–O"}, {"frequency_cm-1": 1010, "symmetry": "A″", "allowed_in": "Raman and infrared", "gruneisen_parameter": 0.22, "slope_cm-1_per_GPa": 4.3, "kinetic_energy_and_motion": "O 67%, P 33%; stretches P–O"}, {"frequency_cm-1": 1026, "symmetry": "A′", "allowed_in": "Raman and infrared", "gruneisen_parameter": 0.2, "slope_cm-1_per_GPa": 4.0, "kinetic_energy_and_motion": "O 65%, P 35%; stretches P–O"}, {"frequency_cm-1": 1043, "symmetry": "A″", "allowed_in": "Raman and infrared", "gruneisen_parameter": 0.09, "slope_cm-1_per_GPa": 1.8, "kinetic_energy_and_motion": "O 97%; stretches P–O"}, {"frequency_cm-1": 1062, "symmetry": "A′", "allowed_in": "Raman and infrared", "gruneisen_parameter": 0.09, "slope_cm-1_per_GPa": 1.8, "kinetic_energy_and_motion": "O 99%; stretches P–O"}, {"frequency_cm-1": 1144, "symmetry": "A″", "allowed_in": "Raman and infrared", "gruneisen_parameter": 0.17, "slope_cm-1_per_GPa": 3.7, "kinetic_energy_and_motion": "O 72%, P 27%; stretches P–O"}], "bulk_modulus_GPa": 51, "percent_change_of_axes_for_1_percent_of_volume": {"a": 0.02, "b": 0.64, "c": 0.22}}, "ground_state": {"method": "r²SCAN+U", "program": "dft", "energy_above_hull_meV_per_atom": 6, "magnetic_order": "antiferromagnetic"}, "notes_on_the_results": {"notes": ["A separate calculation of its harmonic spectrum, by frozen waves, found no imaginary mode at its own wavevectors.", "The remaining notes are on the crystal's structure and ground state.", "The crystal lies 6 meV per atom above another structure of this formula, one from the Materials Project in space group P4/n."]}, "run_times": {"this_property": ["r²SCAN+U relaxation in a fixed cell, 7 runs (28 atoms, 120 k-points, spin-polarised): from 48 s (2 steps) to 91 s (5 steps) on 16 vCPUs (AMD EPYC), summing to 8.9 min.", "r²SCAN+U finite-difference Γ-point phonons with their ground state, 3 runs (28 atoms, 48 k-points, spin-polarised): 13 to 22 min each on 16 vCPUs (Intel Xeon), summing to 50 min.", "Together these used 16 vCPU-hours."]}}